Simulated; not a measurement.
{"formula": "K2MgH4", "space_group": "I4/mmm", "property": "point defect", "of": {"defect": "Mg on K's site"}, "method": {"name": "HSE06 supercell at one k-point, with the atoms held where r²SCAN left them after a search in PBEsol, and corrected for its size", "program": "VASP 6.6.1, with our DFT code for the band gap and the permittivities, and pydefect 0.10.1 for the correction"}, "notes": ["Charges from +1 to −1 were calculated, in a supercell of 63 atoms whose images lie 10.9 Å apart. There, at one mean-value k-point, away from Γ, VASP relaxed 13 defect structures with PBEsol, and then, with r²SCAN, the best at each charge that the defect held. A relaxation stops, often at its first step in the second functional, once it is predicted to gain under 4 meV more in the first or 8 meV in the second, and that gain is counted. One that runs out of steps may have up to 50 meV left. The size correction (after Kumagai and Oba) uses a static permittivity of 6.4 to 7.6 by axis.", "Only the nearest neighbours are listed, so longer bonds may be left out.", "The remaining notes are on the crystal's structure and ground state.", "The gap in r²SCAN is typically 20 to 30% too narrow, by our tests."], "caution": "Some of these results are doubtful; see the notes after them.", "values": {"host_band_gap_eV": 4.51, "stable_charges": [1, 0, -1], "transition_levels": [{"charges": "+1/0", "above_valence_band_eV": 3.35, "below_conduction_band_eV": 1.16}, {"charges": "0/-1", "above_valence_band_eV": 3.47, "below_conduction_band_eV": 1.04}]}, "structure": {"cell": {"a": 4.009, "c": 13.529}, "sites": [["K", "4e", 0, 0, 0.3558], ["Mg", "2a", 0, 0, 0], ["H", "4c", 0, 0.5, 0], ["H", "4e", 0, 0, 0.1479]], "relaxed_in": "r²SCAN", "starting_structure": "a measured one, of the deuterated compound, from the Crystallography Open Database"}, "ground_state": {"method": "r²SCAN", "program": "our DFT code", "energy_above_hull_meV_per_atom": 0, "magnetic_order": "none"}, "notes_on_the_results": {"notes": ["VASP then ran HSE06 on three of the defect's structures and on the perfect cell, with the atoms held. Those are the states that were stable in r²SCAN or might become so, and the hybrid hasn't tested any other charge. The valence-band top is the perfect cell's highest level, moved by r²SCAN's step from its k-point to the true top, and the gap of 4.5 eV is HSE06's by our DFT code.", "As the Fermi level rises through the gap, the defect's charge goes from +1 to 0, then −1. (+1/0) lies 3.35 eV above the valence-band top and 1.16 eV below the conduction-band bottom. (0/−1) lies 3.47 eV above the valence-band top and 1.04 eV below the conduction-band bottom.", "Counting from the valence-band top, the study from r²SCAN's energies, in the same gap, has (+1/0) at 3.32 eV; (0/−1) at 3.62 eV.", "At a charge of +1, it has 6 H at 1.90 to 2.19 Å, where K had 9 H at 2.80 to 2.83 Å (of which 3 H are now 3.19 to 3.51 Å away), and lies 0.7 Å off the site, and one H atom has moved 1.4 Å towards the defect's site. At a charge of 0, with one unpaired electron and 49% of the atoms' spin on one Mg, it has 5 H at 2.04 to 2.32 Å, where K had 9 H at 2.80 to 2.83 Å (of which 4 H are now 3.00 to 3.50 Å away), and lies 0.7 Å off the site. At a charge of −1, it has 8 H at 2.62 to 3.07 Å, where K had 9 H at 2.80 to 2.83 Å (of which 1 H is now 3.21 Å away).", "The charge 0 is stable by only 0.06 eV, which is within this method's error, so it may not be stable at all. HSE06 often makes so wide a gap too narrow, by a few tenths of an eV or, in the widest, by over 2 eV, so levels may lie further from one edge or both than is given, and one just inside the true gap may be missed."], "on_the_method": {"known_error": "This sort of defect wasn't checked systematically, but donors' levels deeper than 0.1 eV were 0.3 eV from measured ones on average, and anion vacancies' 0.5 eV."}}, "run_times": {"this_property": ["Our DFT code, r²SCAN single point (7 atoms, 100 k-points): 4 s on 4 vCPUs (AMD EPYC).", "Our DFT code, HSE06 single point with band energies (7 atoms, 75 k-points, bands at 5 k-points): 17 s on 16 vCPUs (AMD EPYC).", "Our DFT code, r²SCAN single point with band energies (7 atoms, 147 k-points, bands at 4 k-points): 4 s on 4 vCPUs (AMD EPYC).", "Our DFT code, r²SCAN DFPT Γ-point phonons, permittivity and Born charges with their ground state (7 atoms, 100 k-points, further k-points of its own for the field's response): 17 s on 4 vCPUs (AMD EPYC).", "pydefect, finite-size charge corrections, 13 runs: 2 to 3 s each on 4 vCPUs, summing to 31 s.", "Its runs, timed or not, include those on the perfect crystal, and the semilocal search for the defect's structures."]}}